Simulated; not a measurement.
{"formula": "BiInO3", "space_group": "Pna2_1", "property": "infrared spectrum", "method": {"name": "r²SCAN, from the harmonic vibrations at Γ and the Born charges", "program": "dft", "known_error": "In our tests of r²SCAN on 200 measured infrared and Raman lines of 41 crystals, half of the frequencies were within 1.6% and nine in ten within 7%, soft ones worst, but no intensity was compared with a measurement."}, "notes": ["By symmetry, the optical modes are 15A2, seen in Raman spectra alone; and 14A1 + 14B1 + 14B2, seen in both Raman and infrared spectra.", "The lines are at their harmonic, transverse frequencies. Stability away from Γ wasn't calculated. Only some are described one by one, mostly the strongest. Intensities are areas, averaged over directions and for a mole of the formula as it's written. A relative one has the largest as 100, and is null where symmetry forbids the line. Brackets give the direction of the field that is absorbed. Only the main shares of the kinetic energy are given. A line with no motion named may still stretch bonds.", "r²SCAN can greatly overstate the polar distortion of a salt of Pb or Bi, and the frequencies and the static permittivity may then be well off.", "The values leave out spin–orbit coupling.", "The remaining notes are on the crystal's structure and ground state.", "With spin–orbit coupling a gap in r²SCAN is usually too narrow, so it needn't be nearer the real one than the gap without."], "caution": "Some of these results are doubtful; see the notes after them.", "values": {"infrared_active_lines": 42, "strongest_line_cm-1": 208, "its_intensity_km_per_mol": 716, "total_intensity_km_per_mol": 4708, "highest_polar_longitudinal_frequency_cm-1": 595, "lines": [{"frequency_cm-1": 62, "symmetry": "A2", "relative_intensity": null, "raman_active": true, "kinetic_energy": "Bi 95%"}, {"frequency_cm-1": 65, "symmetry": "B2 (∥ b)", "relative_intensity": 39, "raman_active": true, "kinetic_energy": "Bi 74%, O 20%"}, {"frequency_cm-1": 120, "symmetry": "B1 (∥ a)", "relative_intensity": 28, "raman_active": true, "kinetic_energy": "Bi 43%, In 43%"}, {"frequency_cm-1": 204, "symmetry": "B2 (∥ b)", "relative_intensity": 58, "raman_active": true, "kinetic_energy": "O 49%, In 42%"}, {"frequency_cm-1": 208, "symmetry": "B1 (∥ a)", "relative_intensity": 100, "raman_active": true, "kinetic_energy": "O 64%, In 32%", "motion": "stretches Bi–O"}, {"frequency_cm-1": 258, "symmetry": "A1 (∥ c)", "relative_intensity": 50, "raman_active": true, "kinetic_energy": "O 88%"}, {"frequency_cm-1": 319, "symmetry": "B2 (∥ b)", "relative_intensity": 39, "raman_active": true, "kinetic_energy": "O 95%"}, {"frequency_cm-1": 333, "symmetry": "B2 (∥ b)", "relative_intensity": 26, "raman_active": true, "kinetic_energy": "O 98%"}, {"frequency_cm-1": 363, "symmetry": "A1 (∥ c)", "relative_intensity": 85, "raman_active": true, "kinetic_energy": "O 94%", "motion": "stretches Bi–O"}, {"frequency_cm-1": 595, "symmetry": "B2 (∥ b)", "relative_intensity": 0, "raman_active": true, "kinetic_energy": "O 100%", "motion": "stretches In–O"}], "all_absorbing_lines_cm-1": [65, 65, 74, 84, 99, 112, 120, 123, 124, 149, 154, 172, 197, 204, 208, 217, 221, 222, 245, 249, 258, 260, 266, 307, 319, 333, 341, 360, 363, 371, 396, 412, 418, 418, 468, 487, 498, 515, 525, 530, 537, 595], "their_relative_intensities": [39, 0, 2, 9, 0, 3, 28, 0, 14, 6, 11, 7, 17, 58, 100, 8, 9, 20, 0, 0, 50, 15, 3, 7, 39, 26, 15, 3, 85, 0, 13, 0, 22, 2, 1, 5, 8, 4, 17, 6, 5, 0]}, "structure": {"cell": {"a": 5.964, "b": 5.624, "c": 8.437}, "sites": [["Bi", "4a", 0.062, 0.0049, 0], ["In", "4a", 0.0023, 0.5024, 0.2208], ["O", "4a", 0.0457, 0.6109, 0.4619], ["O", "4a", 0.1671, 0.163, 0.2253], ["O", "4a", 0.2046, 0.1971, 0.6427]], "relaxed_in": "r²SCAN", "starting_structure": "a calculated one from the Materials Project"}, "ground_state": {"method": "r²SCAN", "program": "dft", "energy_above_hull_meV_per_atom": 29, "magnetic_order": "none"}, "notes_on_the_results": {"notes": ["The second strongest line, at 363 cm⁻¹, is 85% as strong as the strongest, so a small error could make them change places.", "The Born charges, as means over directions and each element's atoms, are 4.45 for Bi, 3.47 for In and −2.64 for O.", "The remaining notes are on the crystal's structure and ground state.", "Without spin–orbit coupling, a wide gap in r²SCAN of an oxide of Bi is typically within about 10% of the measured edge of absorption."]}, "run_times": {"this_property": ["r²SCAN DFPT Γ-point phonons, permittivity and Born charges with their ground state (20 atoms, 36 k-points, 144-point k-mesh for the field's response in a reduced basis): 6.2 min on 16 vCPUs (AMD EPYC)."]}}